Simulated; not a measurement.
{"material": "amorphous SiO₂/largely crystalline HfO₂ with an oxide layer of 50% Al and 50% In", "family": "dipole layers between amorphous silica and largely crystalline hafnia", "design": {"dopant": "Al", "codopant": "In", "share": 50}, "added_cations_1e14_per_cm2": {"Al": 3.63, "In": 3.63}, "method": "Learned potentials made this structure. NEP89 quenched the two films, and PET-MAD relaxed them, and then, with every mass set to 25 u, melted the middle of the stack at 5000 K, held it at 3200 K for 4.5 ps, cooled it to 1400 K in 9 ps and then to 100 K, and relaxed it. r²SCAN at 500 eV (PAW, Γ point, dipole correction) then relaxed it for up to 12 steps, towards 0.12 eV/Å. Atoms tagged 0 stayed where the potentials put them, and those tagged 2 moved as one body. The undoped stacks' and crystalline oxides' values were calculated beforehand in the DFT code, with the same PAW files. A threshold shift is the vacuum step of a blank, which is the same stack with a layer of HfO₂, less this stack's.", "check_against_measurements": "This method missed its check: for six elements, differences between mean shifts were 0.32 V off, where 0.25 was allowed and predicting no change gives 0.44. That supports a large change's direction, and not its size. The other quantities are unchecked. Measured with Al alone, in other stacks: +40 mV for each 10¹⁴/cm² (Suarez-Segovia et al., IEEE Electron Device Letters), and +0.12 V for 0.56 nm of its oxide (Zheng et al., IEEE Transactions on Electron Devices, 2022). No measured shift was compared for In.", "limits": "There is no silicon channel, gate metal or fixed charge, and the layer was put at the interface by hand. The potentials have no explicit long-range electrostatics. PET-MAD's energies favour large dipoles more than r²SCAN's do, so it probably exaggerates differences between layers. The slab's free faces can set its gap. The melt's height is fixed by an assumed volume for each oxide, which the added thickness mostly repeats.", "note": "This is one small glass. Its step scatters from glass to glass by 0.6 to 1.2 V, depending on the layer, so only the mean of many is a prediction. A state's shares are as the DFT code divides it among the atoms, and another division would give other shares.", "zero_of_the_shifts": "The blank only adds HfO₂ to HfO₂, which should shift nothing, yet its vacuum step lies 0.26 ± 0.05 V from that of the stack with no layer, for an unknown cause. So the zero of these shifts is unsure by about that much, and those from the blank were mostly more negative than the measured ones.", "threshold_shift_of_all_cells_V": {"mean": 0.037, "standard_error": 0.075, "cells": 128, "mean_from_the_stack_with_no_layer": 0.302}, "r2SCAN": {"vacuum_step_hafnia_less_silica_eV": -2.287, "slab_gap_eV": 2.984, "highest_filled_state_shares": {"Si": 0.03, "O": 0.95, "Hf": 0.0, "In": 0.02, "Al": 0.0}, "lowest_empty_state_shares": {"Si": 0.0, "O": 0.37, "Hf": 0.63, "In": 0.0, "Al": 0.0}, "threshold_shift_V": 1.126, "largest_force_left_eV_per_angstrom": 0.099, "dopants": {"Al": {"effective_coordination_number": 4.07, "oxygen_bond_angstrom": 1.778, "share_of_its_oxygens_on_Si": 0.38, "share_of_its_oxygens_on_Hf": 0.62}, "In": {"effective_coordination_number": 5.05, "oxygen_bond_angstrom": 2.134, "share_of_its_oxygens_on_Si": 0.41, "share_of_its_oxygens_on_Hf": 0.71}}, "Si_O_Si_bridges": 41, "oxygens_on_one_Si": 15, "O_O_bonds": 0}, "structure_from_the_learned_potentials": {"cell_angstrom": [10.5, 10.5, 29.0], "elements": "Si Si O O Si O Si O Si Si O O O O O O Si O O Si O O Si O O O O O Si O O O O Si O O Si Si O O Si O Si Si O O Si Si O O O O O O Si O O O O O O O Si O O Si O Si Si O O Si O O O O O O Hf O Hf O O O Hf O O O O O O O Hf O O Hf O O O Hf O Hf Hf Hf Hf O Hf O Hf Hf O Hf O O O O O Hf O O Hf Hf O O Hf Hf O O O O O O O O O Hf Hf O O O Hf O Hf Hf O In Al O O Al O In O O In O O O Al O O Al In O", "tags": "01010000111000011101111001001111111001100001110001010110001110011110111022211112211121111122122211112122122121122121211221212111121112221121111211111111111111111111", "positions_angstrom": [[4.026, 0.804, 6.133], [6.572, 9.831, 13.314], [7.85, 9.579, 5.287], [6.437, 7.62, 9.831], [6.425, 9.243, 6.045], [7.815, 1.216, 8.501], [9.622, 6.257, 5.962], [5.628, 2.714, 8.78], [2.708, 7.653, 12.368], [2.749, 2.53, 10.897], [10.431, 4.969, 14.262], [0.784, 2.546, 5.442], [5.471, 4.987, 5.493], [0.204, 5.222, 5.262], [9.85, 6.064, 7.581], [4.158, 7.374, 12.932], [6.956, 2.117, 9.569], [1.885, 9.501, 9.006], [6.724, 6.075, 7.554], [6.688, 6.186, 9.164], [8.01, 3.198, 10.17], [3.485, 3.735, 10.104], [8.875, 4.53, 10.444], [9.876, 7.841, 5.615], [8.093, 5.905, 5.453], [6.361, 9.284, 11.822], [2.8, 4.302, 5.381], [1.184, 4.244, 7.455], [7.383, 8.457, 10.864], [6.37, 1.337, 10.872], [1.455, 6.56, 8.9], [2.066, 1.635, 9.687], [6.339, 5.42, 13.489], [4.68, 4.013, 9.071], [5.548, 5.192, 9.72], [3.598, 0.368, 7.666], [8.024, 10.09, 8.41], [1.556, 8.047, 9.722], [0.186, 8.123, 10.555], [4.524, 2.376, 5.977], [1.084, 0.961, 5.745], [5.212, 10.276, 5.661], [9.383, 9.387, 5.857], [9.07, 0.505, 14.795], [9.138, 4.924, 12.0], [3.856, 1.587, 11.613], [1.238, 4.073, 5.843], [2.177, 0.593, 8.455], [4.113, 4.438, 7.634], [1.707, 6.332, 12.679], [6.049, 7.687, 5.646], [2.799, 7.845, 10.772], [2.629, 0.649, 5.265], [8.178, 9.508, 9.902], [5.519, 3.862, 14.117], [6.734, 9.429, 7.647], [9.28, 9.691, 7.462], [1.032, 0.646, 7.333], [10.351, 4.47, 9.732], [3.989, 4.718, 14.078], [8.188, 7.602, 11.952], [10.432, 10.447, 5.164], [4.257, 4.004, 6.077], [8.874, 10.081, 16.108], [10.358, 8.094, 14.043], [0.91, 9.376, 14.2], [8.757, 2.034, 15.274], [0.467, 5.274, 8.475], [5.381, 1.652, 12.129], [7.992, 10.469, 13.68], [4.19, 10.069, 15.731], [6.55, 6.152, 5.96], [5.441, 9.764, 23.024], [7.907, 8.344, 21.682], [2.892, 9.887, 23.137], [3.768, 1.524, 17.184], [9.002, 6.36, 19.441], [0.139, 1.017, 21.117], [4.963, 1.445, 19.005], [10.415, 9.915, 23.18], [9.743, 1.341, 22.828], [3.683, 4.811, 17.179], [0.148, 8.227, 21.136], [1.071, 4.698, 17.625], [9.51, 4.678, 22.695], [0.02, 0.245, 14.056], [8.634, 4.355, 17.84], [0.203, 4.749, 21.131], [6.112, 3.065, 18.39], [0.649, 2.886, 19.523], [3.003, 6.545, 23.065], [7.931, 4.493, 21.511], [7.744, 10.029, 17.75], [0.507, 3.004, 22.974], [8.376, 6.37, 23.155], [6.663, 9.949, 21.454], [6.474, 10.305, 19.456], [4.823, 2.633, 14.984], [0.579, 7.573, 17.33], [4.859, 8.207, 18.904], [5.471, 1.288, 21.219], [7.823, 6.299, 17.686], [4.146, 8.227, 22.576], [1.836, 3.0, 21.448], [2.614, 10.146, 17.212], [2.659, 8.254, 21.162], [1.548, 9.95, 21.531], [8.53, 8.121, 17.801], [4.198, 1.041, 22.828], [10.462, 1.0, 18.976], [5.407, 4.94, 21.074], [9.568, 8.02, 22.732], [0.316, 6.43, 23.036], [5.422, 8.197, 20.91], [2.737, 4.792, 21.221], [3.468, 8.141, 17.275], [5.724, 1.731, 23.836], [7.63, 2.74, 16.874], [6.854, 3.89, 15.266], [8.594, 2.95, 23.536], [6.872, 6.319, 21.638], [10.254, 4.713, 19.107], [7.982, 0.86, 22.106], [3.554, 2.912, 19.366], [4.266, 4.928, 22.73], [2.29, 3.048, 17.22], [8.727, 1.541, 18.1], [3.966, 10.095, 18.894], [6.094, 8.674, 17.316], [3.422, 3.005, 22.899], [1.223, 9.778, 19.192], [3.669, 6.56, 19.251], [6.187, 6.372, 18.805], [5.495, 6.757, 23.012], [2.676, 1.136, 21.307], [1.63, 6.454, 21.467], [2.268, 6.466, 17.774], [1.052, 6.45, 19.472], [5.954, 4.283, 23.516], [9.171, 9.915, 19.308], [1.798, 4.404, 13.673], [2.146, 6.209, 15.589], [10.165, 8.15, 19.03], [6.784, 2.798, 22.597], [2.035, 9.002, 13.073], [4.802, 4.682, 19.073], [5.568, 6.96, 13.776], [1.853, 3.205, 12.082], [1.552, 9.478, 15.678], [5.02, 8.535, 15.917], [5.012, 6.796, 15.509], [10.135, 7.001, 12.127], [6.136, 8.628, 14.356], [1.241, 1.271, 17.426], [8.328, 4.876, 14.036], [6.392, 0.994, 16.841], [5.814, 3.111, 12.682], [8.464, 6.228, 15.75], [4.923, 1.164, 15.804], [8.131, 5.738, 9.704], [1.988, 3.292, 15.342], [3.765, 5.588, 15.576], [0.023, 6.684, 15.524], [5.516, 0.579, 13.375]]}, "structure_after_r2SCAN": {"cell_angstrom": [10.5, 10.5, 29.0], "elements": "Si Si O O Si O Si O Si Si O O O O O O Si O O Si O O Si O O O O O Si O O O O Si O O Si Si O O Si O Si Si O O Si Si O O O O O O Si O O O O O O O Si O O Si O Si Si O O Si O O O O O O Hf O Hf O O O Hf O O O O O O O Hf O O Hf O O O Hf O Hf Hf Hf Hf O Hf O Hf Hf O Hf O O O O O Hf O O Hf Hf O O Hf Hf O O O O O O O O O Hf Hf O O O Hf O Hf Hf O In Al O O Al O In O O In O O O Al O O Al In O", "tags": "01010000111000011101111001001111111001100001110001010110001110011110111022211112211121111122122211112122122121122121211221212111121112221121111211111111111111111111", "positions_angstrom": [[4.026, 0.804, 6.133], [6.578, 9.741, 13.209], [7.85, 9.579, 5.287], [6.397, 7.616, 9.76], [6.425, 9.243, 6.045], [7.815, 1.216, 8.501], [9.622, 6.257, 5.962], [5.628, 2.714, 8.78], [2.722, 7.587, 12.249], [2.751, 2.493, 10.876], [10.44, 4.866, 14.185], [0.784, 2.546, 5.442], [5.471, 4.987, 5.493], [0.204, 5.222, 5.262], [9.85, 6.064, 7.581], [4.159, 7.314, 12.867], [6.937, 2.089, 9.559], [1.902, 9.499, 8.981], [6.724, 6.075, 7.554], [6.671, 6.167, 9.147], [7.976, 3.166, 10.192], [3.512, 3.698, 10.118], [8.856, 4.493, 10.396], [9.876, 7.841, 5.615], [8.093, 5.905, 5.453], [6.254, 9.262, 11.722], [2.8, 4.302, 5.381], [1.184, 4.244, 7.455], [7.318, 8.448, 10.796], [6.338, 1.234, 10.811], [1.46, 6.54, 8.882], [2.062, 1.619, 9.683], [6.369, 5.315, 13.307], [4.681, 4.008, 9.065], [5.537, 5.187, 9.73], [3.598, 0.368, 7.666], [8.024, 10.09, 8.41], [1.582, 8.04, 9.657], [0.211, 8.154, 10.489], [4.524, 2.376, 5.977], [1.084, 0.961, 5.745], [5.212, 10.276, 5.661], [9.383, 9.387, 5.857], [9.087, 0.444, 14.571], [9.151, 4.917, 11.939], [3.834, 1.547, 11.646], [1.238, 4.073, 5.843], [2.177, 0.593, 8.455], [4.113, 4.438, 7.634], [1.695, 6.296, 12.546], [6.049, 7.687, 5.646], [2.849, 7.791, 10.664], [2.629, 0.649, 5.265], [8.173, 9.496, 9.897], [5.535, 3.796, 13.967], [6.734, 9.429, 7.647], [9.28, 9.691, 7.462], [1.032, 0.646, 7.333], [10.335, 4.438, 9.703], [4.012, 4.63, 13.866], [8.096, 7.586, 11.9], [10.432, 10.447, 5.164], [4.257, 4.004, 6.077], [8.918, 10.016, 15.886], [10.328, 8.061, 13.827], [0.897, 9.322, 13.983], [8.738, 1.973, 15.018], [0.467, 5.274, 8.475], [5.382, 1.57, 12.078], [8.013, 10.382, 13.466], [4.178, 9.897, 15.49], [6.55, 6.152, 5.96], [5.334, 9.582, 22.771], [7.8, 8.163, 21.429], [2.785, 9.706, 22.884], [3.797, 1.335, 16.898], [8.999, 6.217, 19.134], [0.034, 0.853, 20.873], [4.934, 1.258, 18.738], [10.308, 9.734, 22.928], [9.636, 1.16, 22.575], [3.711, 4.662, 16.945], [0.041, 8.026, 20.888], [1.102, 4.499, 17.404], [9.403, 4.497, 22.442], [0.037, 0.206, 13.832], [8.599, 4.224, 17.575], [0.081, 4.599, 20.872], [6.096, 2.882, 18.163], [0.586, 2.723, 19.308], [2.896, 6.364, 22.812], [7.824, 4.311, 21.258], [7.736, 9.879, 17.49], [0.4, 2.822, 22.721], [8.269, 6.189, 22.902], [6.556, 9.768, 21.202], [6.449, 10.171, 19.2], [4.822, 2.583, 14.853], [0.614, 7.46, 17.102], [4.82, 8.029, 18.666], [5.364, 1.107, 20.966], [7.778, 6.179, 17.451], [4.039, 8.046, 22.323], [1.729, 2.818, 21.196], [2.628, 10.0, 16.958], [2.552, 8.073, 20.909], [1.441, 9.769, 21.278], [8.538, 7.985, 17.514], [4.091, 0.86, 22.575], [10.436, 0.848, 18.725], [5.308, 4.726, 20.84], [9.461, 7.838, 22.48], [0.209, 6.249, 22.784], [5.305, 8.059, 20.67], [2.63, 4.611, 20.968], [3.473, 7.971, 17.02], [5.617, 1.55, 23.583], [7.593, 2.597, 16.654], [6.836, 3.849, 15.147], [8.487, 2.769, 23.284], [6.765, 6.138, 21.385], [10.224, 4.542, 18.828], [7.875, 0.679, 21.854], [3.523, 2.731, 19.083], [4.159, 4.747, 22.477], [2.346, 2.87, 16.959], [8.715, 1.409, 17.861], [3.926, 9.92, 18.662], [6.086, 8.496, 17.115], [3.316, 2.824, 22.646], [1.172, 9.614, 19.006], [3.649, 6.383, 19.005], [6.214, 6.23, 18.715], [5.388, 6.576, 22.759], [2.569, 0.955, 21.054], [1.523, 6.273, 21.214], [2.247, 6.284, 17.538], [1.021, 6.272, 19.215], [5.848, 4.102, 23.263], [9.137, 9.764, 19.046], [1.787, 4.376, 13.541], [2.167, 6.05, 15.368], [10.137, 8.002, 18.778], [6.677, 2.616, 22.344], [2.055, 8.959, 12.906], [4.794, 4.501, 18.829], [5.631, 6.859, 13.588], [1.787, 3.154, 11.99], [1.507, 9.358, 15.471], [5.004, 8.373, 15.719], [5.091, 6.637, 15.334], [10.066, 6.974, 11.955], [6.186, 8.518, 14.228], [1.272, 1.117, 17.226], [8.346, 4.747, 13.921], [6.397, 0.823, 16.539], [5.899, 3.006, 12.58], [8.45, 6.171, 15.528], [4.948, 0.994, 15.441], [8.114, 5.719, 9.69], [2.022, 3.137, 15.108], [3.807, 5.475, 15.368], [0.007, 6.654, 15.301], [5.53, 0.516, 13.388]]}, "run_times": ["melt and quench of 2 cells with the learned potential PET-MAD, 64 runs (164 atoms): 1,983 to 5,738 s each on 4 vCPUs (AMD EPYC, Intel Xeon).", "r²SCAN relaxation, 128 runs (164 atoms): 97 to 1,461 s each on 16 vCPUs (AMD EPYC, Intel Xeon).", "HSE06 single point, 4 runs (164 atoms): 412 to 609 s each on 16 vCPUs (AMD EPYC)."]}